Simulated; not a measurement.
{"formula": "Gd2O3", "space_group": "Ia-3", "property": "relaxed structure and ground state", "method": {"name": "PBE", "program": "dft", "in_general": "The crystal is relaxed with density functional theory in a plane-wave PAW code, using PBE, a GGA functional, with spin. DFT starts from a learned potential's guess (PET-MAD or PET-OMat) where that lies near the starting structure, and from the starting structure too where the guess goes far. A few collinear magnetic orders are tried wherever a moment survives, and the relaxation keeps the starting symmetry unless such an order lowers it. All this is at 0 K, for perfectly ordered crystals, without zero-point energy, spin–orbit coupling, a Hubbard U or long-range dispersion forces."}, "structure": {"cell": {"a": 10.853}, "sites": [["Gd", "8a", 0, 0, 0], ["Gd", "24d", 0.2814, 0, 0.25], ["O", "48e", 0.0994, 0.1407, 0.6293]], "relaxed_in": "PBE", "starting_structure": "a measured one from the Crystallography Open Database", "before_relaxation": {"space_group": "Ia-3", "cell": {"a": 10.811}, "sites": [["Gd", "8a", 0, 0, 0], ["Gd", "24d", 0.2793, 0, 0.25], ["O", "48e", 0.0986, 0.139, 0.624]]}}, "values": {"volume_Å3_per_atom": 15.98, "density_g_per_cm3": 7.53, "formation_energy_eV_per_atom": -3.461, "band_gap_eV": 3.13, "least_direct_gap_eV": 3.19, "magnetic_order": "ferrimagnetic", "net_spin_moment_μB_per_formula_unit": 0.0, "largest_atomic_spin_moment_μB": 6.8}, "measured": ["Measured at 293 K: a = 10.811 Å (Delacotte et al., Chemistry of Materials, 2022; COD 4004084). The relaxed volume is 1.2% larger. In the measured cell, the relaxed fractional coordinates put every atom within 0.07 Å of its measured place."], "notes_on_the_results": {"notes": ["Relaxed Gd₂O₃: space group Ia-3, 40 atoms in the primitive cell, 15.98 Å³ per atom, 7.53 g/cm³", "Neighbours: Gd1 has 6 O at 2.34 Å [GdO₆ octahedron, angles 79 to 101°]. Gd2 has 6 O (2 at 2.30, 2 at 2.31 and 2 at 2.39 Å). O has 4 Gd at 2.30 to 2.39 Å. The shortest Gd–Gd distance is 3.60 Å.", "Formation energy: −3.461 eV per atom, from hcp Gd (space group P6_3/mmc, antiferromagnetic in PBE, unlike the real metal) and O₂ molecules.", "Magnetism: undecided, since the lowest states are too close to rank with confidence. One has a net moment of 3.5 μB per formula unit, and the results here are for another, which is ferrimagnetic, with no net moment. Its opposed Gd moments are equal, as in an antiferromagnet, and it counts as ferrimagnetic only because no symmetry relates their sites. Spins are opposed in 2/3 of the Gd1–Gd2 pairs at 3.60 Å and in 2/3 of the Gd2–Gd2 pairs at 3.62 Å. The moments within atomic spheres, whose radii are about 0.4 of each atom's shortest bond and so grow with it, are Gd1 6.80; Gd2 6.79 and −6.79 μB.", "This is the lowest state found from 54 collinear starts. On the structure relaxed from parallel spins, rougher runs with fewer k-points give the states these energies in meV per Gd, by the share of pairs that are opposed: this order (2/3 of Gd1–Gd2 at 3.60 Å, 2/3 at 4.09 Å and none of Gd1–Gd1 at 5.43 Å), −8.6; half of Gd1–Gd2 at 3.60 Å, half at 4.09 Å and 2/3 of Gd1–Gd1 at 5.43 Å, −8.3; half of Gd1–Gd2 at 3.60 Å, half at 4.09 Å and none of Gd1–Gd1 at 5.43 Å, −8.3; all of Gd1–Gd2 at 3.60 Å, all at 4.09 Å and none of Gd1–Gd1 at 5.43 Å, −6.2; parallel, 0. With the full k-points, and relaxed only where that promised a gain, this state lies 8.6 meV per Gd below parallel spins. Relaxing this order promised next to no gain, so its structure is the one to which the parallel start relaxed. The list leaves out further states, from −8.2 up.", "Band gap (PBE): 3.13 eV, indirect, from H to Γ. Both edges belong to the spin of the positive moments. The least direct gap within one spin is 3.19 eV, at Γ."]}, "run_times": {"this_calculation": ["The learned potential PET-OMat, first guess at the structure, which DFT may not use (40 atoms): 10 s on 4 vCPUs (AMD EPYC).", "PBE single point, 5 runs (40 atoms, spin-polarised): from 18 s (3×3×3 k-mesh, light settings) to 63 s (3×3×3 k-mesh) on 4 vCPUs, summing to 2.9 min.", "PBE single point, 54 runs (spin-polarised): from 7 s to 89 s (both of those: 40 atoms, 3×3×3 k-mesh, light settings) on 16 vCPUs, summing to 19 min.", "PBE relaxation (40 atoms, 3×3×3 k-mesh, spin-polarised, 5 steps): 15 s on 16 vCPUs (AMD EPYC).", "PBE single point with band energies, 2 runs (40 atoms, 4×4×4 k-mesh, spin-polarised): 41 s (bands at 22 k-points) and 65 s (bands at 65 k-points) on 16 vCPUs (AMD EPYC).", "Together these used 5.9 vCPU-hours."]}}